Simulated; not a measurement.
{"formula": "LiInSn", "space_group": "F-43m", "property": "plasma frequency and Fermi velocity", "method": {"name": "r²SCAN", "program": "The DFT code and BoltzTraP2 26.3.1", "known_error": "In our tests on 28 metals, its plasma frequencies missed the measured ones by 13% in the median and were mostly too high, most of all in the magnets Fe and FeSn, at 1.7 and 2.6 times the measured."}, "notes": ["BoltzTraP2 interpolated the bands from 560 irreducible k-points. The sums over the Fermi surface are at 300 K, without spin–orbit coupling. The plasma frequency is Drude's, unscreened. All electrons are taken to have one mean free path λ, which isn't calculated. Correlations that make electrons heavier are left out.", "The remaining notes are on the crystal's structure and ground state.", "A real form can lie above another if it is made at high pressure or temperature. DFT can also misrank two forms, as r²SCAN puts rutile above anatase, and hcp Co above bcc."], "caution": "Some of these results are doubtful; see the notes after them.", "structure": {"cell": {"a": 6.713}, "sites": [["Li", "4a", 0, 0, 0], ["In", "4c", 0.25, 0.25, 0.25], ["Sn", "4b", 0.5, 0.5, 0.5]], "relaxed_in": "r²SCAN", "starting_structure": "a measured one from the Crystallography Open Database"}, "values": {"plasma_frequency_eV": 1.21, "rms_fermi_velocity_1e5_m_per_s": 5.75, "resistivity_times_mean_free_path_1e-16_ohm_m2": 201}, "ground_state": {"method": "r²SCAN", "program": "dft", "energy_above_hull_meV_per_atom": 36, "magnetic_order": "none"}, "notes_on_the_results": {"notes": ["In this method it has few carriers, whose number rests on a slight overlap of the bands, so these figures are only rough.", "The remaining notes are on the crystal's structure and ground state.", "The crystal lies 36 meV per atom above another structure of this formula, one from the Materials Project in space group F-43m too but with its atoms arranged differently.", "The ground state's bands, in r²SCAN, touch or overlap only slightly, and that functional can close a real gap."]}, "run_times": {"this_property": ["r²SCAN single point with band energies, 7 runs (3 atoms, 9×9×9 k-mesh): from 6 s (bands at 45 k-points) to 12 s (bands at 560 k-points) on 4 vCPUs (AMD EPYC), summing to 61 s.", "BoltzTraP2, band interpolation and Boltzmann transport, 4 runs (3 atoms, 4 bands): from 6 s (220 irreducible k-points) to 9 s (560 irreducible k-points) on 4 vCPUs (AMD EPYC), summing to 31 s.", "Together these used 6.1 vCPU-minutes."]}}